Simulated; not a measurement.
{"reaction": "[GeCl₃(OH)] + Cl⁻ + H⁺ ⇌ [GeCl₄(H₂O)]", "what": "Exchange of hydroxide, oxide or water for Cl⁻, and a proton, to give Ge(IV) with 4 × chloride, at a net charge of 0", "ligand": {"name": "chloride", "as_a_neutral_molecule": "HCl", "SMILES_without_its_movable_protons,_and_with_its_donors_numbered": "[Cl-:1]"}, "about": "An equilibrium in water at 25 °C and infinite dilution, of the sort that decides what wet etches, cleans and polishes dissolve and keep in solution. A complex here has one central atom, and is given in its lowest form found, with whatever number of bound waters that has. Ions and ligands are crossed to fill series, so many of these species would really precipitate, polymerise or react further, or form too slowly to be seen, and none of that is considered.", "series": ["Exchange of hydroxide, oxide or water for Cl⁻, and a proton, to give M(IV) with 4 × chloride, at a net charge of 0", "Exchange of hydroxide, oxide or water for L, with a charge of −1, and a proton, to give Ge(IV) with 4 × L, at a net charge of 0", "Exchange of hydroxide, oxide or water for Cl⁻, and a proton, to give Ge(IV) with n × chloride, at a net charge of 0", "Exchange of hydroxide, oxide or water for Cl⁻, and a proton, to give Ge(IV) with 4 × chloride, at a net charge of q"], "method": {"solvent": "There are two models of the water, both inside a continuum. The fuller one gives each solute 12 explicit outer waters, beyond any that are bound to its centre. The other has no outer waters. The continuum has no hydrogen bonds, and hydrates small or highly charged ions too weakly, so without outer waters a reaction that neutralises charge is often too favourable by many powers of ten.", "structures": "The learned potential OrbMol-v2, with a cheap continuum and corrections from DFT, searched the number of bound waters, the donors, the protons' places, the shape and the conformation. The lowest forms were then relaxed in B3LYP-D4 by PySCF, in C-PCM water with SMD's radii, with def2-SVP on H to F, def2-TZVP on heavier atoms (less the main groups' f functions), and diffuse functions on N, chalcogens and halogens. They were ranked by their free energy in ωB97M-V, the main method, less 8 kJ/mol for each bound water, which is our estimate of its gain from outer waters. The lowest was given outer waters, as were any close second and any likely form with one or two more bound waters, which may last only among outer ones. The lowest of those was then taken, by that method and the potential's vibrations, or by DFT's own where those were in doubt. It's used in every method. The model with no outer waters uses the form from which that cluster was begun, which needn't be its own lowest. Except under its clusters, a species is described below as it is with no outer waters.", "outer_waters": "The learned potential searched about 250 arrangements of the outer waters on that form, and B3LYP-D4 relaxed the whole of the likeliest cluster in which the solute keeps its protons and ligands. Its vibrations are from one-sided differences of DFT's forces, less the potential's estimate of their anharmonic error. A solute X has the chemical potential of X(H₂O)₁₂, less that of (H₂O)₁₂ at a twelfth of the liquid's concentration. One minimum so stands for the liquid's many arrangements. Bound waters may come off as it relaxes, which leaves more than 12 outer ones, and those further ones are subtracted at water's own chemical potential. The solute's conformation isn't searched again among the waters, so it may keep an inner hydrogen bond that they would really open. A free ligand, or an ion with only water's ligands, usually has the mean of two or three independent searches. Any CCSD(T) value with outer waters is ωB97M-V's, plus what CCSD(T) changes in the reaction without them, in which each proton is for this counted as H₃O⁺ less H₂O. There is none if a species has another form among the waters.", "free_energies": "All methods share the terms for nuclear motion: a rigid rotor with B3LYP-D4's unscaled harmonic vibrations, from differences of its forces, with Grimme's free-rotor entropy for modes under about 100 cm⁻¹. Small imaginary wavenumbers, which waters' nearly free turns often give, count as real. The terms include the spin's multiplicity and the symmetry number, which for a complex and its clusters is that of its donors on the nearest ideal polyhedron, halved if it's chiral and its ligand isn't. A linear complex has the whole molecule's, if that is larger. Other forms, conformers and orbital degeneracy aren't counted. Solutes are at 1 mol/L, and water is the pure liquid.", "energies": "Final energies are single points by PySCF, in the def2-TZVPD basis with density fitting, in SMD's continuum of water at 25 °C, with SMD18's radii for Br and I and at least 2 Å for each metal. Elements past Kr have def2's scalar-relativistic core potentials, and there is no other relativity, no spin–orbit coupling and no counterpoise correction. The second continuum is C-PCM, with 1.2 times the van der Waals radii (1.32 Å for H, and at least 2.4 Å for metals) and no surface tensions. The values in a vacuum are on the same structures. There most ions with two or more negative charges don't bind their last electrons, which only the basis holds in. CCSD(T) is a composite estimate of its basis limit in a vacuum, with ωB97M-V's solvation energy added: Hartree–Fock in quadruple zeta, MP2's correlation extrapolated from triple and quadruple zeta (both by PySCF), and Psi4's DLPNO-CCSD(T) less its local MP2 in triple zeta, with its normal cut-offs, but for a tight one on pairs and looser ones on triples. The bases are jun-cc-pV(n+d)Z for H, B to F and Al to Cl, cc-pwCVnZ for the d block, and aug-cc-pwCVnZ less its highest diffuse shell for the heavier p block, with core potentials from Cu on. The d block's outer cores and the heavier p block's d shells are correlated, and other cores are frozen. On 14 small reactions of ours, the local approximation was 0.014 eV (0.6% of their mean size) from canonical CCSD(T) on average, and at most 0.04 eV (3%), and bound every complex a little too weakly.", "water": "With outer waters, a water molecule's chemical potential is the step from (H₂O)₁₂ to (H₂O)₁₃, by the means of about 16 searches of each. Without them, it's that of one molecule in the continuum, at 55.34 mol/L.", "protons": "With outer waters, the proton's chemical potential is calculated, as the step from (H₂O)₁₂ to H⁺(H₂O)₁₂. Without them it isn't calculated: its hydration free energy is −1112.5 kJ/mol, which Tissandier and colleagues derived from measurements (as given by Kelly, Cramer and Truhlar, J. Phys. Chem. B 111, 408).", "properties": "Charges, spins and Wiberg's bond orders are of ωB97M-V's orbitals in SMD, in intrinsic atomic orbitals that are built on the free atoms' Hartree–Fock orbitals. The frontier levels are that calculation's too, where the lowest empty one is often a diffuse state, and the dipole is about the centre of mass.", "tests": "Of 464 species that were searched again with twice the starts, 13 came out over 14 kJ/mol lower with outer waters, which is 2.5 powers of ten in a constant, and 13 as much higher. The largest fall was 25 kJ/mol. Of 925 searches of outer waters on ions that had several, 1 ended over 25 kJ/mol above their middle one, or the lower of two. Such a stray is left out, but wouldn't be noticed in a complex with a ligand, which nearly always has only one. In 189 reactions with no outer waters, ωB97M-V/def2-QZVPPD was 2.9 kJ/mol from the main method on average (4.2% of their free energies' mean size). In 189 reactions with no outer waters, ωB97M-V by Psi4 was 0.9 kJ/mol from the main method on average (1.3% of their free energies' mean size).", "runs": "The runs below include those on rival forms, whose warnings needn't apply to the forms that are used."}, "doubts": ["Some of these results are doubtful; see the notes after them."], "results": [{"model": "with 12 outer waters", "equation": "[GeCl₃(OH)] + Cl⁻ + H⁺ ⇌ [GeCl₄(H₂O)]", "known_error": "We found too few measured constants of this sort to check it. As a rough guide, this is the check of our binding constants. Against 553 binding constants that were measured, or follow from measured constants, ωB97M-V's values with 12 outer waters were 2.5 powers of ten off on average (50% of their mean size), with a mean error of +1.8.", "scatter": "Independent searches of one solute's outer waters scatter by about 6 kJ/mol, which here is a standard deviation of about 1.5 in the value.", "log₁₀ K of exchange": {"ωB97M-V": -5.7, "PBE0-D3(BJ)": -6.8, "r²SCAN-D4": -6.7}, "agreement": "The 3 methods agree in sign, and span 1.1, or 19% of ωB97M-V's value. They share the structures and the model of the water, whose errors aren't in that spread."}, {"model": "with no outer waters", "equation": "[GeCl₃(OH)] + Cl⁻ + H⁺ ⇌ [GeCl₄] + H₂O", "known_error": "We found too few measured constants of this sort to check it. As a rough guide, this is the check of our binding constants. Against 553 binding constants that were measured, or follow from measured constants, ωB97M-V's values with no outer waters were 9.3 powers of ten off on average (185% of their mean size), with a mean error of +9.3.", "log₁₀ K of exchange": {"ωB97M-V": 0.0, "PBE0-D3(BJ)": 3.5, "r²SCAN-D4": 1.8, "LC-ωPBE-D3(BJ)": 3.3, "CCSD(T)": 3.1}, "agreement": "The 5 methods agree in sign, and span 3.5. They share the structures and the model of the water, whose errors aren't in that spread.", "in_another_continuum": {"ωB97M-V in C-PCM": -3.7}}], "free_energy's_parts_kJ_per_mol": {"ωB97M-V energy in a vacuum": -1422.4, "ωB97M-V SMD solvation": 262.8, "the protons' cited hydration": 1112.5, "B3LYP-D4 nuclear motion, with spin and symmetry": 47.1, "total with no outer waters": 0.1, "ωB97M-V change to the model with outer waters": 32.4, "total with 12 outer waters": 32.4}, "species": [{"species": "[GeCl₃(OH)]", "spin": "singlet", "coordination_number": 4, "shape": "tetrahedral", "bonds_to_the_centre": [{"donor": "Cl", "B3LYP-D4_lengths_Å": [2.142, 2.152, 2.152], "ωB97M-V_bond_orders": [0.9, 0.88, 0.88]}, {"donor": "OH", "B3LYP-D4_lengths_Å": [1.761], "ωB97M-V_bond_orders": [0.81]}], "ωB97M-V_charges_e": {"Ge": 1.27, "Cl, on average": -0.29, "OH": -0.4}, "most_positive_proton": {"on": "O", "ωB97M-V_charge_e": 0.433, "B3LYP-D4_bond_length_Å": 0.975}, "ωB97M-V_levels_eV": {"highest filled": -11.72, "lowest empty": -0.159}, "ωB97M-V_dipole_D": 2.33, "ωB97M-V_SMD_solvation_energy_kJ_per_mol": -21.8, "CCSD_T1_diagnostic": 0.0112, "B3LYP-D4_zero_point_energy_kJ_per_mol": 45.7, "symmetry_number": 3, "searched": {"relaxations by the learned potential": 352, "constitutions ranked by DFT": 9, "forms that DFT began to relax": 8}, "its_clusters_with_outer_waters": [{"hydrogen_bonds_given_to_the_outer_waters": 1, "hydrogen_bonds_taken_from_them": 2, "ωB97M-V_charge_on_them_e": 0.05, "B3LYP-D4_bonds_to_the_centre_Å": {"Cl": [2.147, 2.154, 2.156], "OH": [1.747]}, "ωB97M-V_chemical_potential_less_that_with_no_outer_waters_kJ_per_mol": 18.5}]}, {"species": "Cl⁻", "spin": "singlet", "ωB97M-V_most_negative_donor's_charge_e": -1.0, "ωB97M-V_levels_eV": {"highest filled": -8.9, "lowest empty": 2.17}, "ωB97M-V_dipole_D": 0.0, "ωB97M-V_SMD_solvation_energy_kJ_per_mol": -269.7, "CCSD_T1_diagnostic": 0.0066, "B3LYP-D4_zero_point_energy_kJ_per_mol": 0.0, "symmetry_number": 1, "its_clusters_with_outer_waters": [{"hydrogen_bonds_given_to_the_outer_waters": 0, "hydrogen_bonds_taken_from_them": 4, "ωB97M-V_charge_on_them_e": -0.25, "ωB97M-V_chemical_potential_less_that_with_no_outer_waters_kJ_per_mol": -32.2}, {"hydrogen_bonds_given_to_the_outer_waters": 0, "hydrogen_bonds_taken_from_them": 4, "ωB97M-V_charge_on_them_e": -0.27, "ωB97M-V_chemical_potential_less_that_with_no_outer_waters_kJ_per_mol": -30.5}, {"hydrogen_bonds_given_to_the_outer_waters": 0, "hydrogen_bonds_taken_from_them": 4, "ωB97M-V_charge_on_them_e": -0.26, "ωB97M-V_chemical_potential_less_that_with_no_outer_waters_kJ_per_mol": -31.9}]}, {"species": "[GeCl₄]", "spin": "singlet", "coordination_number": 4, "shape": "tetrahedral", "bonds_to_the_centre": [{"donor": "Cl", "B3LYP-D4_lengths_Å": [2.143, 2.143, 2.143, 2.143], "ωB97M-V_bond_orders": [0.9, 0.9, 0.9, 0.9]}], "ωB97M-V_charges_e": {"Ge": 1.07, "Cl, on average": -0.27}, "ωB97M-V_levels_eV": {"highest filled": -11.897, "lowest empty": -0.634}, "ωB97M-V_dipole_D": 0.0, "ωB97M-V_SMD_solvation_energy_kJ_per_mol": 2.1, "CCSD_T1_diagnostic": 0.0104, "B3LYP-D4_zero_point_energy_kJ_per_mol": 14.1, "B3LYP-D4_symmetric_stretch_of_the_bonds_to_the_centre_cm⁻¹": 374, "symmetry_number": 12, "searched": {"relaxations by the learned potential": 352, "constitutions ranked by DFT": 8, "forms that DFT began to relax": 7}, "B3LYP-D4_harmonic_wavenumbers_cm⁻¹": "116 119 152 154 155 374 427 427 427", "B3LYP-D4_atoms_Å": "Ge 0.000 0.000 0.000; Cl -1.014 -1.464 1.193; Cl 2.047 -0.580 -0.257; Cl -0.086 1.904 0.980; Cl -0.948 0.142 -1.917", "its_clusters_with_outer_waters": [{"its_form_in_this_cluster": {"form": "[GeCl₄(H₂O)]", "spin": "singlet", "shape": "trigonal bipyramidal", "donors": {"Cl": 4, "H₂O": 1}}, "hydrogen_bonds_given_to_the_outer_waters": 2, "hydrogen_bonds_taken_from_them": 1, "ωB97M-V_charge_on_them_e": 0.25, "B3LYP-D4_bonds_to_the_centre_Å": {"Cl": [2.197, 2.197, 2.198, 2.287], "H₂O": [1.984]}, "ωB97M-V_chemical_potential_less_that_with_no_outer_waters_kJ_per_mol": 17.3}], "the_first_cluster's_B3LYP-D4_atoms_Å": "Ge 0.000 0.000 0.000; Cl -0.381 1.983 1.074; Cl 0.358 -1.079 1.881; Cl 1.674 0.818 -1.164; Cl -2.008 -0.042 -0.892; O 2.933 -5.720 -4.721; H 3.731 -5.476 -5.253; H 3.218 -6.456 -4.160; O 5.060 -4.735 -6.162; H 5.112 -3.865 -5.693; H 5.910 -5.167 -5.989; O -4.192 -3.048 -1.866; H -3.383 -3.335 -2.351; H -4.887 -3.661 -2.149; O 2.711 -3.302 -3.439; H 2.818 -3.391 -2.465; H 2.735 -4.219 -3.810; O 0.399 -1.721 -0.902; H -0.167 -2.534 -0.612; H 0.373 -1.735 -1.942; O -0.890 -3.843 -0.345; H -0.252 -4.418 0.147; H -1.722 -3.738 0.185; O 4.899 -2.352 -4.788; H 4.133 -2.622 -4.221; H 5.632 -2.205 -4.172; O 1.208 -5.204 0.728; H 1.853 -4.575 0.328; H 1.326 -5.110 1.685; O 2.729 -3.302 -0.633; H 3.508 -2.914 -0.206; H 2.043 -2.602 -0.612; O 0.327 -1.985 -3.423; H -0.397 -2.652 -3.446; H 1.166 -2.499 -3.547; O -1.725 -3.805 -2.945; H -1.371 -3.991 -2.041; H -1.723 -4.656 -3.408; O -3.336 -3.420 0.728; H -3.733 -3.255 -0.163; H -3.382 -2.568 1.187"}], "notes_on_the_results": {"doubts": ["[GeCl₃(OH)]: In a cluster with outer waters: It has an imaginary wavenumber of 149i cm⁻¹, which was counted as real, so it may not be a minimum.", "[GeCl₄]: Other clusters with outer waters were dropped as DFT relaxed them (in 1 attempt, it came apart), so any that lasted may be untypical."]}, "run_times": ["a search by a learned potential (OrbMol-v2, with a cheap continuum), with single points by B3LYP-D4 in C-PCM water in PySCF, 3 runs (3 to 12 atoms): 18 to 81 s each on 8 vCPUs (AMD EPYC, Intel Xeon).", "relaxation of the likeliest forms by B3LYP-D4 in C-PCM water, in PySCF, 4 runs (11 to 12 atoms): 54 to 231 s each on 8 vCPUs (AMD EPYC, Intel Xeon).", "a search by a learned potential (OrbMol-v2, with a cheap continuum), with single points and forces by B3LYP-D4 in C-PCM water in PySCF, 2 runs (11 to 12 atoms): 114 to 136 s each on 8 vCPUs (AMD EPYC, Intel Xeon).", "relaxation of the likeliest forms by B3LYP-D4 in C-PCM water, in PySCF (3 atoms): 17 s on 4 vCPUs (AMD EPYC).", "vibrations by B3LYP-D4 in C-PCM water, in PySCF, 3 runs (3 to 6 atoms): 5 to 103 s each on 4 vCPUs (AMD EPYC, Intel Xeon).", "def2-TZVPD single points in PySCF, in four functionals in SMD water, and in ωB97M-V also in C-PCM and a vacuum, 5 runs (1 to 6 atoms): 9 to 92 s each on 4 vCPUs (AMD EPYC).", "a search for forms with more bound waters by a learned potential (OrbMol-v2, with a cheap continuum), with single points by B3LYP-D4 in C-PCM water in PySCF, 2 runs (11 to 12 atoms): 40 to 43 s each on 8 vCPUs (AMD EPYC).", "a search of outer waters by a learned potential (OrbMol-v2, with a cheap continuum), 6 runs (37 to 42 atoms): 302 to 940 s each on 32 vCPUs (AMD EPYC, Intel Xeon).", "relaxation with outer waters by B3LYP-D4 in C-PCM water, in PySCF, 6 runs (37 to 42 atoms): 310 to 2,421 s each on 16 vCPUs (AMD EPYC, Intel Xeon).", "vibrations with outer waters by B3LYP-D4 in C-PCM water, in PySCF, 5 runs (37 to 42 atoms): 642 to 2,218 s each on 32 vCPUs (AMD EPYC).", "def2-TZVPD single points in PySCF, in three functionals in SMD water, 2 runs (41 to 42 atoms): 737 to 847 s each on 16 vCPUs (AMD EPYC).", "single point by B3LYP-D4 in C-PCM water, in PySCF (1 atoms): 11 s on 4 vCPUs (AMD EPYC).", "def2-TZVPD single points in PySCF, in three functionals in SMD water, 3 runs (37 atoms): 535 to 639 s each on 8 vCPUs (AMD EPYC, Intel Xeon)."]}